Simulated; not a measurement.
{"series": "The step along [010] on Al(100)", "what_changes": "the terraces' width", "about": "These values are gathered from the members' own records, and the series may have further members that aren't given here. A pair of members is compared in the methods that have both. The methods disagree on it if two put it in opposite orders, each by more than any stated margin, and it's otherwise too close to tell if one is within that margin. Signs are counted likewise. A percentage is null where the mean size is within the margin. Agreement between methods doesn't show that they're right.", "quantities": [{"quantity": "the step's energy, in meV/Å", "methods_and_checks": ["Single points in VASP on PBEsol's structures, each stretched to the method's own bulk lattice, at 0 K and with no reconstruction. The slabs are about 24 Å thick, with 0.6 eV of smearing. The k-mesh is about 1.4 times as dense each way as our usual one. The method missed our check against 13 measured step energies: r²SCAN+rVV10 was within 20% on Cu, Ag, Pt and Pb, but far off on TiN(111) and Nb(110). Its dipoles were 28% and 76% under two measured ones."], "members": [{"member": "6.0 Å, on (301)", "r²SCAN+rVV10": 62.3, "PBEsol": 60.4, "RPBE": 46.8, "LDA": 59.4}, {"member": "8.0 Å, on (401)", "note": "The thinner slab moves PBEsol's dipole of 0.030 debye by 0.011, so the dipoles are only rough.", "r²SCAN+rVV10": 59.3, "PBEsol": 57.5, "RPBE": 43.9, "LDA": 56.3}, {"member": "10.0 Å, on (501)", "note": "The thinner slab moves PBEsol's dipole of 0.037 debye by 0.014, so the dipoles are only rough.", "r²SCAN+rVV10": 59.1, "PBEsol": 57.1, "RPBE": 43.6, "LDA": 55.9}, {"member": "14.1 Å, on (701)", "note": "The thinner slab moves PBEsol's dipole of 0.033 debye by 0.023, so the dipoles are only rough.", "r²SCAN+rVV10": 58.8, "PBEsol": 56.6, "RPBE": 43.4, "LDA": 55.5}]}, {"quantity": "the step's dipole, in debye for each period"}]}